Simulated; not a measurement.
{"formula": "ZnC2O4", "space_group": "P2_1/c", "property": "electric field gradients and quadrupole couplings", "method": {"name": "r²SCAN", "program": "dft", "known_error": "In our tests on 74 crystals, 83 quadrupole couplings of various elements lay typically 10% from the measured ones, and within 25% four times in five, though small ones can be far off."}, "notes": ["The gradients are for atoms at rest. Vzz is the tensor's principal value of largest size. A coupling is the size of eQVzz/h, for the isotope's tabulated quadrupole moment Q (Stone, IAEA, INDC(NDS)-0833, 2021). A site's number counts its element's sites in the structure's order.", "The remaining notes are on the crystal's structure and ground state.", "The gap in r²SCAN is typically 20 to 30% too narrow, by our tests."], "caution": "Some of these results are doubtful; see the notes after them.", "values": {"sites": {"Zn": {"Vzz_1e21_V_per_m2": -8.1, "asymmetry": 0.71, "Vzz_axis": "towards a neighbouring O", "isotope": "67Zn", "quadrupole_coupling_size_MHz": 23.9, "highest_NQR_line_MHz": 6.63}, "C": {"Vzz_1e21_V_per_m2": 3.97, "asymmetry": 0.35}, "O1": {"Vzz_1e21_V_per_m2": 9.53, "asymmetry": 0.84, "isotope": "17O", "quadrupole_coupling_size_MHz": 5.9, "highest_NQR_line_MHz": 1.6}, "O2": {"Vzz_1e21_V_per_m2": -9.71, "asymmetry": 0.98, "isotope": "17O", "quadrupole_coupling_size_MHz": 6.01, "highest_NQR_line_MHz": 1.6}}}, "structure": {"cell": {"a": 5.331, "b": 5.118, "c": 6.132, "beta": 119.68}, "sites": [["Zn", "2a", 0, 0, 0], ["C", "4e", 0.4554, 0.1182, 0.9101], ["O", "4e", 0.2015, 0.2029, 0.8223], ["O", "4e", 0.3574, 0.7099, 0.6351]], "relaxed_in": "r²SCAN", "starting_structure": "a calculated one from the Materials Project"}, "ground_state": {"method": "r²SCAN", "program": "dft", "energy_above_hull_meV_per_atom": 81, "magnetic_order": "none"}, "notes_on_the_results": {"notes": ["Where the asymmetry is near 1, Vzz's sign and axis say little."]}, "run_times": {"this_property": ["r²SCAN single point with electric field gradients (14 atoms, 294 k-points): 5 s on 16 vCPUs (AMD EPYC)."]}}